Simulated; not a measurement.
{"formula": "HfPt6Zn", "space_group": "P4/mmm", "property": "Bader charges", "method": {"name": "r²SCAN, with Bader's analysis of the density", "program": "our DFT code", "known_error": "In our tests on over 100 crystals, our DFT code's and VASP's mean charges of an element differed by 0.01 e in the median, and by about 0.3 e at most, in perchlorates, where our DFT code's match a calculation with all the electrons."}, "notes": ["Sites are numbered by element in the order of the structure's list, and are given only where an element's atoms differ by 0.05 e or more.", "A Bader charge is not an oxidation state: in a salt it's usually smaller, and in an alloy it also counts how the atoms share the space.", "Our own script averages the atoms' charges, and gives any maximum of the density on a bond between two like atoms of a non-metal or metalloid to those atoms.", "Electrons between the atoms, as in an electride, count as an atom's unless the density has a maximum there.", "The values leave out spin–orbit coupling."], "structure": {"cell": {"a": 3.971, "c": 7.824}, "sites": [["Hf", "1a", 0, 0, 0], ["Pt", "1c", 0.5, 0.5, 0], ["Pt", "1d", 0.5, 0.5, 0.5], ["Pt", "4i", 0, 0.5, 0.2542], ["Zn", "1b", 0, 0, 0.5]], "relaxed_in": "r²SCAN", "starting_structure": "a calculated one from the Alexandria database"}, "values": {"mean_charges_e": {"Hf": 2.01, "Pt": -0.46, "Zn": 0.76}, "charges_of_unlike_sites_e": {"Pt1": -0.61, "Pt2": -0.3, "Pt3": -0.47}, "mean_basin_volumes_Å3": {"Hf": 11.1, "Pt": 17.0, "Zn": 10.1}}, "ground_state": {"method": "r²SCAN", "program": "our DFT code", "energy_above_hull_meV_per_atom": 0, "magnetic_order": "none"}, "run_times": {"this_property": ["Our DFT code, r²SCAN single point with Bader charges (8 atoms, 810 k-points): 24 s on 4 vCPUs (AMD EPYC)."]}}